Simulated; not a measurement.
{"fragment": "SiBrCl2", "formula": "SiBrCl2", "face": "tetragonal MoSi₂(110)", "about": "Part of a network of reactions for the thermal atomic layer deposition of MoSi2 on itself. The slab was cut from the crystal at rev-vdW-DF2's lattice (a = 3.215, c = 7.867 Å), and is 6.8 Å thick, with its lowest 50% of atoms held and Mo and Si outermost. In rev-vdW-DF2 its surface energy is 8% above that of the lowest face that was tried, (112), at chemical potentials midway between those of the film's equilibria with its two neighbouring solids. In rev-vdW-DF2's tests of this slab with Cl, CO and an adatom, a finer k-mesh than the energies' moved an energy of adsorption by up to 0.005 eV (0.2%), a wider cell (where the site was the same) by 0.007 eV (0.3%), and more held layers by 0.04 eV (2.1%), where the percentages are of those energies' mean size. The film is taken to be this form of the crystal, though it may grow in another, or be amorphous.", "method": "Plane-wave PAW DFT. rev-vdW-DF2 made the structures and vibrations, from starts that learned potentials proposed, and r²SCAN+rVV10, optB88-vdW and RPBE are single points on those structures. optB88-vdW is close kin to rev-vdW-DF2, so their agreement shows little, and RPBE has no dispersion, so it binds large fragments too weakly. A star marks what is adsorbed. Each fragment is alone in its cell on a clean face, where a film that grows is crowded and rough. Energies are electronic, with no zero-point energy unless they say so. The slab is Mo28Si56, with its lowest 42 atoms held, in a cell of 1.25 nm² by 25 Å, with a dipole correction. Its k-mesh is 2×2 shifted for structures and 3×3 for energies, which are extrapolated from a Gaussian smearing of 0.2 eV. Each energy had a search for lower electronic states. rev-vdW-DF2's also tested for a magnet, and the other methods have spin only where it found one. Free molecules and solids were relaxed in rev-vdW-DF2 too, in cells and meshes of their own, and each method has one cutoff for them and the slab. Atoms count as bonded within 1.22 times the sum of their covalent radii plus 0.1 Å, and hollows of different stacking aren't told apart. Wavenumbers are with the slab held still, so by the reduced mass the stretch of a bond to one of its atoms is too low, by up to about half where that atom is much the lighter.", "search": "The learned potential PET-MAD relaxed 112 starts, which were made by docking it at random sites. It then tried 64 changes to the lowest. Another learned potential relaxed 144 more starts. DFT relaxed 5 of the proposed structures.", "known_errors": ["Against 9 binding energies of H, O and small molecules on Ru, Rh and Ir, derived from measurements, the mean absolute error was 0.33 eV (29% of the mean size) in rev-vdW-DF2, 0.49 (43%) in r²SCAN+rVV10, 0.33 (29%) in optB88-vdW and 0.29 (25%) in RPBE. In rev-vdW-DF2, all of them were too strong. RPBE's error is mostly that of NH₃ and two alkanes, which it binds too weakly or not at all. In rev-vdW-DF2, 7 differences between them of over 0.2 eV (0.61 on average) were 25% off, and 100% had the right sign. So rev-vdW-DF2 missed our pass mark (0.2 eV and 25%, with differences under 50% off and 85% right in sign). Trends between faces are barely tested. No measured case had a halogen, a precursor or a large ligand, or was on Mo or a compound.", "A random 75 early fragments were searched again, about three times as hard and from another seed. In rev-vdW-DF2 that found a state over 0.1 eV lower (3% of a mean formation energy) in 6 of them, by at most 0.8 eV. The larger ones among them had had about 50 to 65 starts on PET-MAD, where later ones have 112."], "first_starts_that_became_something_else_on_PET-MAD": {"SiBrCl* + Cl*": 8, "SiCl2* + Br*": 4}, "formation_energy_eV": {"reaction": "2 HCl(g) + SiH4(g) + HBr(g) → SiBrCl2* + 3.5 H2(g)", "rev-vdW-DF2": -4.24, "r²SCAN+rVV10": -4.18, "optB88-vdW": -4.27, "RPBE": -2.78, "range": "1.49 eV, 39% of their mean size (0.09 eV without RPBE)", "signs": "agree"}, "in_rev-vdW-DF2": {"bonded": "Cl to 1 Mo; Si to 1 Mo and 1 Si; Br to 1 Mo", "bonds_to_the_slab_Å": {"Cl1–Mo(s)": [2.64], "Si2–Mo(s)": [2.49], "Si2–Si(s)": [2.74], "Br4–Mo(s)": [2.76]}, "own_bonds_Å": {"Cl1–Si2": 2.34, "Si2–Cl3": 2.08, "Si2–Br4": 2.59}, "bader_charge_e": -0.63, "bader_charges_e": {"Cl1": -0.64, "Si2": 1.23, "Cl3": -0.72, "Br4": -0.49}, "work_function_eV": {"clean": 4.45, "with_it": 4.94}, "d_band_centre_of_the_bonded_atoms_when_clean_eV": -0.11, "largest_move_of_a_slab_atom_Å": 0.25, "wavenumbers_cm-1": "54 57 69 96 114 126 149 160 194 211 273 511", "poses_and_their_eV_above_it_on_the_structures_mesh": [["Cl to 1 Mo; Si to 1 Mo and 1 Si; Br to 1 Mo", 0.0], ["Si to 1 Mo and 1 Si; Cl to 1 Mo; Br to 1 Mo", 0.02], ["Si to 1 Mo; Br to 1 Mo", 0.02], ["Si to 1 Mo and 1 Si; Cl to 1 Mo; Br to 1 Mo", 0.06], ["Cl to 1 Mo (×2); Si to 1 Mo and 1 Si", 0.23]], "structure_Å": "Cl1 0.00 0.00 2.40; Si2 0.13 -2.32 2.15; Cl3 -0.37 -2.79 4.12; Br4 2.69 -2.15 2.53; Mo(s) 0.23 0.95 -0.05; Si(s) 1.16 -1.44 -0.23; Mo(s) -0.54 -3.34 -0.03; Mo(s) 3.63 -1.99 -0.05"}, "run_times": ["a search for a fragment's poses with the learned potential PET-MAD (88 atoms): 403 s on 16 vCPUs (AMD EPYC).", "relaxations with a learned potential, and not DFT (88 atoms): 14 s on one shared H100.", "rev-vdW-DF2 relaxation of a slab, 6 runs (84 to 88 atoms): 23 to 183 s each on 16 vCPUs (AMD EPYC, Intel Xeon).", "rev-vdW-DF2 single point on a slab, with a search for lower electronic states, 3 runs (84 to 88 atoms): 23 to 648 s each on 16 vCPUs (AMD EPYC, Intel Xeon).", "r²SCAN+rVV10 single point on a slab, with a search for lower electronic states, 2 runs (84 to 88 atoms): 89 to 200 s each on 16 vCPUs (AMD EPYC, Intel Xeon).", "optB88-vdW single point on a slab, with a search for lower electronic states, 2 runs (84 to 88 atoms): 34 to 73 s each on 16 vCPUs (AMD EPYC).", "RPBE single point on a slab, with a search for lower electronic states, 2 runs (84 to 88 atoms): 37 to 106 s each on 16 vCPUs (AMD EPYC, Intel Xeon).", "rev-vdW-DF2 force constants of an adsorbate by finite differences in the DFT code (88 atoms): 404 s on 16 vCPUs (AMD EPYC)."]}